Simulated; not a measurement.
{"material": "amorphous Y₀.₆Ta₀.₄O₁.₉ on GaN", "family": "amorphous insulators on GaN and silicon carbide", "design": {"channel": "GaN", "host": "Y", "guest": "Ta", "share": 0.4, "nitrogen": 0}, "what": "one periodic stack of amorphous Y₀.₆Ta₀.₄O₁.₉ and GaN(0001), with two interfaces", "formula": "Ga120Ta14Y22H18N120O77", "method": "Quenched from the melt with the learned potential PET-MAD, and partly relaxed in r²SCAN with the channel's inner planes held. The barriers use this stack's line-up, HSE06 edges for the channel, and dielectric-dependent PBE0 edges for the vibrating glass. The channel is two mirrored halves, whose backs are capped with hydrogen and face each other across a gap.", "check_against_measurements": {"summary": "Barriers for holes were compared with 18 photoemission values from three groups, mostly of simple oxides on GaN. A change of insulator within one group's values was 0.63 eV off, against 1.03 eV for predicting no change, but among the metal oxides alone it was hardly better than predicting no change. Barriers for electrons failed the same check (1.6 eV off, no better than no change), and oxynitrides, the interface's own dipole and the other properties are unchecked.", "properties": {"barrier for holes": {"bar": "missed, with an error in a change of 0.63 eV, where 0.5 was allowed and predicting no change gives 1.03", "least_change_taken_as_resolved": "0.65 eV"}}, "failed": {"barrier for electrons": "an error in a change of 1.63 eV, against a bar of 0.50 and 1.60 for predicting no change"}}, "known_limit": "Against 12 measured cases on GaN and SiC, ten of this method's conduction edges were within about 0.8 eV, as often high as low. MgO's was about 3 eV too low, and that of an oxide of Al and Ti 1.5 eV too high. So a change in the barrier for electrons between insulators was no better than predicting none.", "caveats": ["By our own rule, a cell is partly crystallised if its cations' strongest Bragg peak is over half a perfect crystal's. Glassy ones have 0.15 to 0.4 of it, and some lie between.", "The hybrid's gaps of these glasses can miss those of real films by about 2 eV either way. Silica's is 9.9 eV against a measured 8.9 (Afanas'ev and Stesmans, 2000), and MgO's barriers on GaN are 2.3 eV for holes and 0.1 for electrons, against a measured 1.2 and 2.8 (Supardan and colleagues, 2019)."], "quench_ps": 13.8, "partly_crystallised": false, "strongest_bragg_peak_of_the_cations": 0.484, "barriers_ev": {"electrons": 1.261, "holes": 1.426}, "r2scan_gap_at_one_k_point_ev": 2.329, "largest_force_left_ev_angstrom": 0.107, "structure_from_learned_potential": {"lattice_angstrom": [[9.567, 5.524, 0.0], [-9.567, 5.524, 0.0], [0.0, 0.0, 44.991]], "sites_fractional": [["Ga", 0.0041, 0.5102, 0.622], ["Ga", 0.1734, 0.8463, 0.6237], ["Ga", 0.9989, 0.0005, 0.6241], ["Ga", 0.1641, 0.337, 0.6218], ["Ga", 0.3341, 0.6728, 0.6241], ["Ga", 0.3321, 0.1715, 0.6211], ["Ga", 0.4976, 0.5002, 0.6237], ["Ga", 0.6689, 0.8372, 0.6249], ["Ga", 0.5043, 0.0048, 0.6234], ["Ga", 0.6726, 0.3359, 0.6254], ["Ga", 0.8325, 0.668, 0.6236], ["Ga", 0.8368, 0.1738, 0.6242], ["N", 0.1716, 0.6771, 0.609], ["N", 0.3394, 0.0085, 0.6085], ["N", 0.1626, 0.1678, 0.6088], ["N", 0.3337, 0.5044, 0.6096], ["N", 0.5028, 0.8365, 0.6098], ["N", 0.5047, 0.3376, 0.6101], ["N", 0.6644, 0.6683, 0.6101], ["N", 0.834, 0.0041, 0.6101], ["N", 0.6702, 0.1715, 0.6093], ["N", 0.8334, 0.5036, 0.6092], ["N", 0.0006, 0.8346, 0.6097], ["N", 0.0005, 0.3401, 0.6089], ["Ga", 0.1678, 0.6684, 0.5659], ["Ga", 0.3343, 0.0006, 0.5656], ["Ga", 0.1654, 0.1661, 0.5655], ["Ga", 0.3337, 0.5011, 0.566], ["Ga", 0.5006, 0.8337, 0.5663], ["Ga", 0.5017, 0.3343, 0.5662], ["Ga", 0.6663, 0.6671, 0.5663], ["Ga", 0.8332, 0.0005, 0.5665], ["Ga", 0.6672, 0.1676, 0.5662], ["Ga", 0.8328, 0.5002, 0.566], ["Ga", 0.0002, 0.8332, 0.5662], ["Ga", 0.9995, 0.3338, 0.5657], ["N", 0.0, 0.5, 0.5517], ["N", 0.1667, 0.8333, 0.5517], ["N", 0.0, 0.0, 0.5517], ["N", 0.1667, 0.3333, 0.5517], ["N", 0.3333, 0.6667, 0.5517], ["N", 0.3333, 0.1667, 0.5517], ["N", 0.5, 0.5, 0.5517], ["N", 0.6667, 0.8333, 0.5517], ["N", 0.5, 0.0, 0.5517], ["N", 0.6667, 0.3333, 0.5517], ["N", 0.8333, 0.6667, 0.5517], ["N", 0.8333, 0.1667, 0.5517], ["Ga", 0.0, 0.5, 0.5082], ["Ga", 0.1667, 0.8333, 0.5082], ["Ga", 0.0, 0.0, 0.5082], ["Ga", 0.1667, 0.3333, 0.5082], ["Ga", 0.3333, 0.6667, 0.5082], ["Ga", 0.3333, 0.1667, 0.5082], ["Ga", 0.5, 0.5, 0.5082], ["Ga", 0.6667, 0.8333, 0.5082], ["Ga", 0.5, 0.0, 0.5082], ["Ga", 0.6667, 0.3333, 0.5082], ["Ga", 0.8333, 0.6667, 0.5082], ["Ga", 0.8333, 0.1667, 0.5082], ["N", 0.1667, 0.6667, 0.4939], ["N", 0.3333, 1.0, 0.4939], ["N", 0.1667, 0.1667, 0.4939], ["N", 0.3333, 0.5, 0.4939], ["N", 0.5, 0.8333, 0.4939], ["N", 0.5, 0.3333, 0.4939], ["N", 0.6667, 0.6667, 0.4939], ["N", 0.8333, 1.0, 0.4939], ["N", 0.6667, 0.1667, 0.4939], ["N", 0.8333, 0.5, 0.4939], ["N", 0.0, 0.8333, 0.4939], ["N", 1.0, 0.3333, 0.4939], ["Ga", 0.1667, 0.6667, 0.4505], ["Ga", 0.3333, 1.0, 0.4505], ["Ga", 0.1667, 0.1667, 0.4505], ["Ga", 0.3333, 0.5, 0.4505], ["Ga", 0.5, 0.8333, 0.4505], ["Ga", 0.5, 0.3333, 0.4505], ["Ga", 0.6667, 0.6667, 0.4505], ["Ga", 0.8333, 1.0, 0.4505], ["Ga", 0.6667, 0.1667, 0.4505], ["Ga", 0.8333, 0.5, 0.4505], ["Ga", 0.0, 0.8333, 0.4505], ["Ga", 1.0, 0.3333, 0.4505], ["N", 0.0, 0.5, 0.4362], ["N", 0.1667, 0.8333, 0.4362], ["N", 0.0, 0.0, 0.4362], ["N", 0.1667, 0.3333, 0.4362], ["N", 0.3333, 0.6667, 0.4362], ["N", 0.3333, 0.1667, 0.4362], ["N", 0.5, 0.5, 0.4362], ["N", 0.6667, 0.8333, 0.4362], ["N", 0.5, 0.0, 0.4362], ["N", 0.6667, 0.3333, 0.4362], ["N", 0.8333, 0.6667, 0.4362], ["N", 0.8333, 0.1667, 0.4362], ["Ga", 0.0, 0.5, 0.3927], ["Ga", 0.1667, 0.8333, 0.3927], ["Ga", 0.0, 0.0, 0.3927], ["Ga", 0.1667, 0.3333, 0.3927], ["Ga", 0.3333, 0.6667, 0.3927], ["Ga", 0.3333, 0.1667, 0.3927], ["Ga", 0.5, 0.5, 0.3927], ["Ga", 0.6667, 0.8333, 0.3927], ["Ga", 0.5, 0.0, 0.3927], ["Ga", 0.6667, 0.3333, 0.3927], ["Ga", 0.8333, 0.6667, 0.3927], ["Ga", 0.8333, 0.1667, 0.3927], ["N", 0.1667, 0.6667, 0.3785], ["N", 0.3333, 1.0, 0.3785], ["N", 0.1667, 0.1667, 0.3785], ["N", 0.3333, 0.5, 0.3785], ["N", 0.5, 0.8333, 0.3785], ["N", 0.5, 0.3333, 0.3785], ["N", 0.6667, 0.6667, 0.3785], ["N", 0.8333, 1.0, 0.3785], ["N", 0.6667, 0.1667, 0.3785], ["N", 0.8333, 0.5, 0.3785], ["N", 0.0, 0.8333, 0.3785], ["N", 1.0, 0.3333, 0.3785], ["H", 0.3333, 1.0, 0.3558], ["H", 0.1667, 0.1667, 0.3558], ["H", 0.3333, 0.5, 0.3558], ["H", 0.5, 0.8333, 0.3558], ["H", 0.6667, 0.6667, 0.3558], ["H", 0.6667, 0.1667, 0.3558], ["H", 0.8333, 0.5, 0.3558], ["H", 0.0, 0.8333, 0.3558], ["H", 1.0, 0.3333, 0.3558], ["Ga", 0.0038, 0.4995, 0.0012], ["Ga", 0.168, 0.834, 0.0003], ["Ga", 0.0034, 0.005, 0.0007], ["Ga", 0.1707, 0.3397, 0.9991], ["Ga", 0.335, 0.6671, 0.9988], ["Ga", 0.3337, 0.1688, 0.0008], ["Ga", 0.504, 0.4945, 0.998], ["Ga", 0.6665, 0.8312, 0.0006], ["Ga", 0.5078, 0.0006, 0.999], ["Ga", 0.6678, 0.3302, 0.003], ["Ga", 0.8371, 0.6708, 0.0001], ["Ga", 0.8352, 0.1665, 0.001], ["N", 0.1697, 0.6687, 0.014], ["N", 0.3372, 0.0009, 0.0128], ["N", 0.1682, 0.1716, 0.0143], ["N", 0.3406, 0.5033, 0.0134], ["N", 0.4997, 0.831, 0.0146], ["N", 0.5018, 0.3326, 0.0154], ["N", 0.6675, 0.6641, 0.0136], ["N", 0.8344, 0.9984, 0.0143], ["N", 0.6693, 0.1648, 0.0157], ["N", 0.8363, 0.5024, 0.0137], ["N", 0.0045, 0.8377, 0.0148], ["N", 0.0018, 0.3323, 0.0149], ["Ga", 0.1678, 0.6673, 0.0576], ["Ga", 0.3344, 0.0003, 0.0571], ["Ga", 0.1669, 0.1678, 0.0576], ["Ga", 0.3348, 0.5007, 0.0569], ["Ga", 0.4996, 0.8328, 0.0575], ["Ga", 0.4999, 0.3339, 0.0581], ["Ga", 0.6662, 0.6658, 0.0572], ["Ga", 0.8334, 0.9996, 0.0578], ["Ga", 0.6667, 0.1656, 0.0583], ["Ga", 0.8341, 0.5008, 0.0577], ["Ga", 0.0008, 0.8341, 0.0579], ["Ga", 0.0005, 0.3328, 0.0579], ["N", 0.0, 0.5, 0.072], ["N", 0.1667, 0.8333, 0.072], ["N", 0.0, 0.0, 0.072], ["N", 0.1667, 0.3333, 0.072], ["N", 0.3333, 0.6667, 0.072], ["N", 0.3333, 0.1667, 0.072], ["N", 0.5, 0.5, 0.072], ["N", 0.6667, 0.8333, 0.072], ["N", 0.5, 0.0, 0.072], ["N", 0.6667, 0.3333, 0.072], ["N", 0.8333, 0.6667, 0.072], ["N", 0.8333, 0.1667, 0.072], ["Ga", 0.0, 0.5, 0.1155], ["Ga", 0.1667, 0.8333, 0.1155], ["Ga", 0.0, 0.0, 0.1155], ["Ga", 0.1667, 0.3333, 0.1155], ["Ga", 0.3333, 0.6667, 0.1155], ["Ga", 0.3333, 0.1667, 0.1155], ["Ga", 0.5, 0.5, 0.1155], ["Ga", 0.6667, 0.8333, 0.1155], ["Ga", 0.5, 0.0, 0.1155], ["Ga", 0.6667, 0.3333, 0.1155], ["Ga", 0.8333, 0.6667, 0.1155], ["Ga", 0.8333, 0.1667, 0.1155], ["N", 0.1667, 0.6667, 0.1297], ["N", 0.3333, 1.0, 0.1297], ["N", 0.1667, 0.1667, 0.1297], ["N", 0.3333, 0.5, 0.1297], ["N", 0.5, 0.8333, 0.1297], ["N", 0.5, 0.3333, 0.1297], ["N", 0.6667, 0.6667, 0.1297], ["N", 0.8333, 1.0, 0.1297], ["N", 0.6667, 0.1667, 0.1297], ["N", 0.8333, 0.5, 0.1297], ["N", 0.0, 0.8333, 0.1297], ["N", 1.0, 0.3333, 0.1297], ["Ga", 0.1667, 0.6667, 0.1732], ["Ga", 0.3333, 1.0, 0.1732], ["Ga", 0.1667, 0.1667, 0.1732], ["Ga", 0.3333, 0.5, 0.1732], ["Ga", 0.5, 0.8333, 0.1732], ["Ga", 0.5, 0.3333, 0.1732], ["Ga", 0.6667, 0.6667, 0.1732], ["Ga", 0.8333, 1.0, 0.1732], ["Ga", 0.6667, 0.1667, 0.1732], ["Ga", 0.8333, 0.5, 0.1732], ["Ga", 0.0, 0.8333, 0.1732], ["Ga", 1.0, 0.3333, 0.1732], ["N", 0.0, 0.5, 0.1874], ["N", 0.1667, 0.8333, 0.1874], ["N", 0.0, 0.0, 0.1874], ["N", 0.1667, 0.3333, 0.1874], ["N", 0.3333, 0.6667, 0.1874], ["N", 0.3333, 0.1667, 0.1874], ["N", 0.5, 0.5, 0.1874], ["N", 0.6667, 0.8333, 0.1874], ["N", 0.5, 0.0, 0.1874], ["N", 0.6667, 0.3333, 0.1874], ["N", 0.8333, 0.6667, 0.1874], ["N", 0.8333, 0.1667, 0.1874], ["Ga", 0.0, 0.5, 0.2309], ["Ga", 0.1667, 0.8333, 0.2309], ["Ga", 0.0, 0.0, 0.2309], ["Ga", 0.1667, 0.3333, 0.2309], ["Ga", 0.3333, 0.6667, 0.2309], ["Ga", 0.3333, 0.1667, 0.2309], ["Ga", 0.5, 0.5, 0.2309], ["Ga", 0.6667, 0.8333, 0.2309], ["Ga", 0.5, 0.0, 0.2309], ["Ga", 0.6667, 0.3333, 0.2309], ["Ga", 0.8333, 0.6667, 0.2309], ["Ga", 0.8333, 0.1667, 0.2309], ["N", 0.1667, 0.6667, 0.2451], ["N", 0.3333, 1.0, 0.2451], ["N", 0.1667, 0.1667, 0.2451], ["N", 0.3333, 0.5, 0.2451], ["N", 0.5, 0.8333, 0.2451], ["N", 0.5, 0.3333, 0.2451], ["N", 0.6667, 0.6667, 0.2451], ["N", 0.8333, 1.0, 0.2451], ["N", 0.6667, 0.1667, 0.2451], ["N", 0.8333, 0.5, 0.2451], ["N", 0.0, 0.8333, 0.2451], ["N", 1.0, 0.3333, 0.2451], ["H", 0.3333, 1.0, 0.2678], ["H", 0.1667, 0.1667, 0.2678], ["H", 0.3333, 0.5, 0.2678], ["H", 0.5, 0.8333, 0.2678], ["H", 0.6667, 0.6667, 0.2678], ["H", 0.6667, 0.1667, 0.2678], ["H", 0.8333, 0.5, 0.2678], ["H", 0.0, 0.8333, 0.2678], ["H", 1.0, 0.3333, 0.2678], ["O", 0.4867, 0.2063, 0.8606], ["O", 0.9413, 0.7737, 0.9006], ["Ta", 0.2987, 0.0938, 0.8786], ["Y", 0.3844, 0.0601, 0.6903], ["O", 0.9904, 0.5465, 0.9091], ["Ta", 0.1498, 0.5055, 0.9297], ["O", 0.5224, 0.4818, 0.9565], ["O", 0.247, 0.0168, 0.8341], ["O", 0.6365, 0.9546, 0.7782], ["O", 0.5529, 0.6512, 0.8856], ["O", 0.1754, 0.1682, 0.8686], ["Y", 0.2198, 0.5436, 0.7613], ["O", 0.0299, 0.3307, 0.9134], ["O", 0.8442, 0.1892, 0.6651], ["O", 0.9743, 0.9603, 0.6645], ["O", 0.7334, 0.1474, 0.9058], ["O", 0.4437, 0.285, 0.7124], ["O", 0.5586, 0.073, 0.7218], ["O", 0.3264, 0.9276, 0.8776], ["Y", 0.1646, 0.2915, 0.8315], ["O", 0.2305, 0.1693, 0.7958], ["O", 0.8707, 0.7185, 0.9604], ["O", 0.821, 0.1549, 0.9601], ["O", 0.3721, 0.4485, 0.8492], ["O", 0.5379, 0.3566, 0.7713], ["Ta", 0.8605, 0.8214, 0.6912], ["O", 0.4591, 0.1142, 0.9158], ["Ta", 0.5903, 0.5336, 0.7926], ["Ta", 0.5691, 0.8692, 0.8167], ["Y", 0.8276, 0.3419, 0.9299], ["O", 0.185, 0.3711, 0.9589], ["O", 0.948, 0.9769, 0.7747], ["O", 0.7297, 0.2876, 0.7995], ["Ta", 0.4435, 0.914, 0.751], ["Y", 0.6683, 0.2518, 0.7519], ["O", 0.8564, 0.4276, 0.8549], ["O", 0.3828, 0.2898, 0.9035], ["O", 0.1658, 0.1875, 0.7175], ["Y", 0.257, 0.8221, 0.8277], ["Y", 0.5001, 0.6449, 0.933], ["O", 0.023, 0.5204, 0.7903], ["O", 0.3413, 0.1989, 0.9605], ["O", 0.6527, 0.3039, 0.9623], ["Y", 0.7199, 0.8185, 0.7564], ["O", 0.3329, 0.681, 0.6655], ["Ta", 0.9256, 0.6088, 0.8764], ["Ta", 0.2889, 0.312, 0.6874], ["O", 0.4722, 0.4792, 0.6663], ["O", 0.6729, 0.8343, 0.667], ["Y", 0.5659, 0.0499, 0.8741], ["Y", 0.6445, 0.4716, 0.695], ["Ta", 0.3304, 0.5764, 0.8692], ["Y", 0.1651, 0.2251, 0.9232], ["Y", 0.3475, 0.8755, 0.9276], ["O", 0.0164, 0.5371, 0.6624], ["Y", 0.4848, 0.6636, 0.6925], ["Y", 0.9836, 0.1527, 0.7444], ["Ta", 0.5062, 0.2882, 0.9355], ["O", 0.2958, 0.87, 0.7247], ["Y", 0.5581, 0.4507, 0.872], ["O", 0.3222, 0.6631, 0.9566], ["Ta", 0.0754, 0.9725, 0.8038], ["O", 0.8279, 0.9526, 0.9123], ["O", 0.541, 0.8841, 0.9086], ["O", 0.9732, 0.781, 0.716], ["O", 0.317, 0.1844, 0.6622], ["O", 0.7632, 0.6402, 0.7731], ["O", 0.0156, 0.4868, 0.9609], ["O", 0.9584, 0.9295, 0.8354], ["O", 0.349, 0.7715, 0.7822], ["O", 0.0234, 0.0182, 0.9588], ["O", 0.6799, 0.6777, 0.7149], ["Ta", 0.9037, 0.3806, 0.8181], ["O", 0.6682, 0.4068, 0.9094], ["O", 0.5247, 0.8132, 0.7295], ["O", 0.6584, 0.8288, 0.9595], ["O", 0.8046, 0.6612, 0.6649], ["O", 0.086, 0.5659, 0.7281], ["O", 0.2606, 0.6642, 0.9008], ["O", 0.0943, 0.8225, 0.7902], ["O", 0.4056, 0.7363, 0.8416], ["O", 0.1397, 0.3306, 0.7703], ["O", 0.8379, 0.2168, 0.7294], ["O", 0.3318, 0.4663, 0.7174], ["O", 0.5263, 0.9832, 0.9593], ["O", 0.9482, 0.244, 0.8224], ["Y", 0.465, 0.1883, 0.8118], ["Y", 0.693, 0.0248, 0.6925], ["O", 0.5194, 0.0154, 0.6641], ["O", 0.7861, 0.4503, 0.7274], ["O", 0.1737, 0.0128, 0.9129], ["O", 0.6977, 0.3487, 0.6665], ["O", 0.1572, 0.8358, 0.9574], ["Y", 0.7901, 0.8302, 0.8711], ["Ta", 0.0142, 0.8616, 0.9383], ["Ta", 0.7061, 0.9976, 0.9334], ["O", 0.7712, 0.6237, 0.8611], ["O", 0.424, 0.5176, 0.7765], ["O", 0.834, 0.9551, 0.7179], ["O", 0.6914, 0.948, 0.8479], ["O", 0.299, 0.4712, 0.9089], ["O", 0.1666, 0.3337, 0.6631], ["Y", 0.9574, 0.6426, 0.7539], ["O", 0.4951, 0.9954, 0.8255], ["O", 0.5808, 0.4261, 0.8247], ["O", 0.6218, 0.7271, 0.8061], ["Y", 0.1722, 0.7068, 0.6884], ["Y", 0.8901, 0.3746, 0.6925], ["Y", 0.3295, 0.3086, 0.7541], ["O", 0.4535, 0.0702, 0.7716], ["O", 0.0674, 0.7046, 0.8515], ["O", 0.2073, 0.8858, 0.6639], ["O", 0.1603, 0.4817, 0.8493]]}, "structure_after_r2scan": {"lattice_angstrom": [[9.567, 5.524, 0.0], [-9.567, 5.524, 0.0], [0.0, 0.0, 44.991]], "sites_fractional": [["Ga", 0.0052, 0.5097, 0.6226], ["Ga", 0.1757, 0.8451, 0.6243], ["Ga", 0.9992, 0.9974, 0.6246], ["Ga", 0.1651, 0.3353, 0.622], ["Ga", 0.334, 0.6712, 0.6251], ["Ga", 0.3331, 0.17, 0.6211], ["Ga", 0.499, 0.499, 0.6237], ["Ga", 0.6697, 0.8355, 0.6248], ["Ga", 0.5068, 0.0031, 0.6236], ["Ga", 0.6733, 0.3344, 0.6251], ["Ga", 0.8335, 0.6664, 0.6236], ["Ga", 0.8377, 0.1717, 0.6239], ["N", 0.1727, 0.6759, 0.6093], ["N", 0.3414, 0.0076, 0.6087], ["N", 0.1628, 0.1657, 0.609], ["N", 0.3345, 0.5033, 0.6099], ["N", 0.5029, 0.834, 0.6099], ["N", 0.5053, 0.3364, 0.6099], ["N", 0.6659, 0.6671, 0.61], ["N", 0.8354, 0.0023, 0.6101], ["N", 0.6715, 0.1701, 0.6091], ["N", 0.8348, 0.5024, 0.6092], ["N", 0.0024, 0.833, 0.6099], ["N", 0.0019, 0.3396, 0.6091], ["Ga", 0.168, 0.6684, 0.5662], ["Ga", 0.3346, 0.0005, 0.5657], ["Ga", 0.1653, 0.1659, 0.5657], ["Ga", 0.3338, 0.5012, 0.5662], ["Ga", 0.5004, 0.8332, 0.5665], ["Ga", 0.5018, 0.3342, 0.5662], ["Ga", 0.6665, 0.667, 0.5664], ["Ga", 0.8335, 0.0003, 0.5665], ["Ga", 0.6672, 0.1673, 0.5661], ["Ga", 0.8331, 0.5001, 0.5661], ["Ga", 0.0005, 0.8331, 0.5664], ["Ga", 0.9997, 0.334, 0.5658], ["N", 0.0, 0.5, 0.5517], ["N", 0.1667, 0.8333, 0.5517], ["N", 0.0, 0.0, 0.5517], ["N", 0.1667, 0.3333, 0.5517], ["N", 0.3333, 0.6667, 0.5517], ["N", 0.3333, 0.1667, 0.5517], ["N", 0.5, 0.5, 0.5517], ["N", 0.6667, 0.8333, 0.5517], ["N", 0.5, 0.0, 0.5517], ["N", 0.6667, 0.3333, 0.5517], ["N", 0.8333, 0.6667, 0.5517], ["N", 0.8333, 0.1667, 0.5517], ["Ga", 0.0, 0.5, 0.5082], ["Ga", 0.1667, 0.8333, 0.5082], ["Ga", 0.0, 0.0, 0.5082], ["Ga", 0.1667, 0.3333, 0.5082], ["Ga", 0.3333, 0.6667, 0.5082], ["Ga", 0.3333, 0.1667, 0.5082], ["Ga", 0.5, 0.5, 0.5082], ["Ga", 0.6667, 0.8333, 0.5082], ["Ga", 0.5, 0.0, 0.5082], ["Ga", 0.6667, 0.3333, 0.5082], ["Ga", 0.8333, 0.6667, 0.5082], ["Ga", 0.8333, 0.1667, 0.5082], ["N", 0.1667, 0.6667, 0.4939], ["N", 0.3333, 1.0, 0.4939], ["N", 0.1667, 0.1667, 0.4939], ["N", 0.3333, 0.5, 0.4939], ["N", 0.5, 0.8333, 0.4939], ["N", 0.5, 0.3333, 0.4939], ["N", 0.6667, 0.6667, 0.4939], ["N", 0.8333, 1.0, 0.4939], ["N", 0.6667, 0.1667, 0.4939], ["N", 0.8333, 0.5, 0.4939], ["N", 0.0, 0.8333, 0.4939], ["N", 1.0, 0.3333, 0.4939], ["Ga", 0.1667, 0.6667, 0.4505], ["Ga", 0.3333, 1.0, 0.4505], ["Ga", 0.1667, 0.1667, 0.4505], ["Ga", 0.3333, 0.5, 0.4505], ["Ga", 0.5, 0.8333, 0.4505], ["Ga", 0.5, 0.3333, 0.4505], ["Ga", 0.6667, 0.6667, 0.4505], ["Ga", 0.8333, 1.0, 0.4505], ["Ga", 0.6667, 0.1667, 0.4505], ["Ga", 0.8333, 0.5, 0.4505], ["Ga", 0.0, 0.8333, 0.4505], ["Ga", 1.0, 0.3333, 0.4505], ["N", 0.0, 0.5, 0.4362], ["N", 0.1667, 0.8333, 0.4362], ["N", 0.0, 0.0, 0.4362], ["N", 0.1667, 0.3333, 0.4362], ["N", 0.3333, 0.6667, 0.4362], ["N", 0.3333, 0.1667, 0.4362], ["N", 0.5, 0.5, 0.4362], ["N", 0.6667, 0.8333, 0.4362], ["N", 0.5, 0.0, 0.4362], ["N", 0.6667, 0.3333, 0.4362], ["N", 0.8333, 0.6667, 0.4362], ["N", 0.8333, 0.1667, 0.4362], ["Ga", 0.0, 0.5, 0.3927], ["Ga", 0.1667, 0.8333, 0.3927], ["Ga", 0.0, 0.0, 0.3927], ["Ga", 0.1667, 0.3333, 0.3927], ["Ga", 0.3333, 0.6667, 0.3927], ["Ga", 0.3333, 0.1667, 0.3927], ["Ga", 0.5, 0.5, 0.3927], ["Ga", 0.6667, 0.8333, 0.3927], ["Ga", 0.5, 0.0, 0.3927], ["Ga", 0.6667, 0.3333, 0.3927], ["Ga", 0.8333, 0.6667, 0.3927], ["Ga", 0.8333, 0.1667, 0.3927], ["N", 0.1667, 0.6667, 0.3785], ["N", 0.3333, 1.0, 0.3785], ["N", 0.1667, 0.1667, 0.3785], ["N", 0.3333, 0.5, 0.3785], ["N", 0.5, 0.8333, 0.3785], ["N", 0.5, 0.3333, 0.3785], ["N", 0.6667, 0.6667, 0.3785], ["N", 0.8333, 1.0, 0.3785], ["N", 0.6667, 0.1667, 0.3785], ["N", 0.8333, 0.5, 0.3785], ["N", 0.0, 0.8333, 0.3785], ["N", 1.0, 0.3333, 0.3785], ["H", 0.3333, 1.0, 0.3558], ["H", 0.1667, 0.1667, 0.3558], ["H", 0.3333, 0.5, 0.3558], ["H", 0.5, 0.8333, 0.3558], ["H", 0.6667, 0.6667, 0.3558], ["H", 0.6667, 0.1667, 0.3558], ["H", 0.8333, 0.5, 0.3558], ["H", 0.0, 0.8333, 0.3558], ["H", 1.0, 0.3333, 0.3558], ["Ga", 0.9973, 0.495, 0.0006], ["Ga", 0.1611, 0.8313, 0.9989], ["Ga", 0.9983, 0.0014, 0.0006], ["Ga", 0.1659, 0.337, 0.0002], ["Ga", 0.3295, 0.6637, 0.9986], ["Ga", 0.3283, 0.1658, 0.0005], ["Ga", 0.4994, 0.4908, 0.9977], ["Ga", 0.6603, 0.8256, 0.0011], ["Ga", 0.5034, 0.9962, 0.9988], ["Ga", 0.662, 0.3261, 0.0023], ["Ga", 0.8314, 0.6672, 0.9999], ["Ga", 0.8299, 0.1612, 0.0006], ["N", 0.1636, 0.6658, 0.0132], ["N", 0.3321, 0.9973, 0.0121], ["N", 0.1635, 0.1682, 0.0145], ["N", 0.3368, 0.5011, 0.0134], ["N", 0.4944, 0.8271, 0.0148], ["N", 0.4968, 0.3288, 0.0151], ["N", 0.6629, 0.6596, 0.0139], ["N", 0.8291, 0.9941, 0.0143], ["N", 0.6651, 0.1616, 0.0153], ["N", 0.8307, 0.4986, 0.0133], ["N", 0.9994, 0.8342, 0.0144], ["N", 0.9959, 0.3285, 0.0149], ["Ga", 0.167, 0.6671, 0.0572], ["Ga", 0.3336, 0.9996, 0.0567], ["Ga", 0.1663, 0.1673, 0.0577], ["Ga", 0.3348, 0.5009, 0.057], ["Ga", 0.4988, 0.8323, 0.0576], ["Ga", 0.4994, 0.3335, 0.058], ["Ga", 0.6657, 0.6652, 0.0573], ["Ga", 0.8328, 0.9992, 0.0577], ["Ga", 0.6663, 0.1653, 0.0581], ["Ga", 0.8332, 0.5003, 0.0574], ["Ga", 0.0003, 0.8336, 0.0577], ["Ga", 0.9995, 0.3323, 0.0579], ["N", 0.0, 0.5, 0.072], ["N", 0.1667, 0.8333, 0.072], ["N", 0.0, 0.0, 0.072], ["N", 0.1667, 0.3333, 0.072], ["N", 0.3333, 0.6667, 0.072], ["N", 0.3333, 0.1667, 0.072], ["N", 0.5, 0.5, 0.072], ["N", 0.6667, 0.8333, 0.072], ["N", 0.5, 0.0, 0.072], ["N", 0.6667, 0.3333, 0.072], ["N", 0.8333, 0.6667, 0.072], ["N", 0.8333, 0.1667, 0.072], ["Ga", 0.0, 0.5, 0.1155], ["Ga", 0.1667, 0.8333, 0.1155], ["Ga", 0.0, 0.0, 0.1155], ["Ga", 0.1667, 0.3333, 0.1155], ["Ga", 0.3333, 0.6667, 0.1155], ["Ga", 0.3333, 0.1667, 0.1155], ["Ga", 0.5, 0.5, 0.1155], ["Ga", 0.6667, 0.8333, 0.1155], ["Ga", 0.5, 0.0, 0.1155], ["Ga", 0.6667, 0.3333, 0.1155], ["Ga", 0.8333, 0.6667, 0.1155], ["Ga", 0.8333, 0.1667, 0.1155], ["N", 0.1667, 0.6667, 0.1297], ["N", 0.3333, 1.0, 0.1297], ["N", 0.1667, 0.1667, 0.1297], ["N", 0.3333, 0.5, 0.1297], ["N", 0.5, 0.8333, 0.1297], ["N", 0.5, 0.3333, 0.1297], ["N", 0.6667, 0.6667, 0.1297], ["N", 0.8333, 1.0, 0.1297], ["N", 0.6667, 0.1667, 0.1297], ["N", 0.8333, 0.5, 0.1297], ["N", 0.0, 0.8333, 0.1297], ["N", 1.0, 0.3333, 0.1297], ["Ga", 0.1667, 0.6667, 0.1732], ["Ga", 0.3333, 1.0, 0.1732], ["Ga", 0.1667, 0.1667, 0.1732], ["Ga", 0.3333, 0.5, 0.1732], ["Ga", 0.5, 0.8333, 0.1732], ["Ga", 0.5, 0.3333, 0.1732], ["Ga", 0.6667, 0.6667, 0.1732], ["Ga", 0.8333, 1.0, 0.1732], ["Ga", 0.6667, 0.1667, 0.1732], ["Ga", 0.8333, 0.5, 0.1732], ["Ga", 0.0, 0.8333, 0.1732], ["Ga", 1.0, 0.3333, 0.1732], ["N", 0.0, 0.5, 0.1874], ["N", 0.1667, 0.8333, 0.1874], ["N", 0.0, 0.0, 0.1874], ["N", 0.1667, 0.3333, 0.1874], ["N", 0.3333, 0.6667, 0.1874], ["N", 0.3333, 0.1667, 0.1874], ["N", 0.5, 0.5, 0.1874], ["N", 0.6667, 0.8333, 0.1874], ["N", 0.5, 0.0, 0.1874], ["N", 0.6667, 0.3333, 0.1874], ["N", 0.8333, 0.6667, 0.1874], ["N", 0.8333, 0.1667, 0.1874], ["Ga", 0.0, 0.5, 0.2309], ["Ga", 0.1667, 0.8333, 0.2309], ["Ga", 0.0, 0.0, 0.2309], ["Ga", 0.1667, 0.3333, 0.2309], ["Ga", 0.3333, 0.6667, 0.2309], ["Ga", 0.3333, 0.1667, 0.2309], ["Ga", 0.5, 0.5, 0.2309], ["Ga", 0.6667, 0.8333, 0.2309], ["Ga", 0.5, 0.0, 0.2309], ["Ga", 0.6667, 0.3333, 0.2309], ["Ga", 0.8333, 0.6667, 0.2309], ["Ga", 0.8333, 0.1667, 0.2309], ["N", 0.1667, 0.6667, 0.2451], ["N", 0.3333, 1.0, 0.2451], ["N", 0.1667, 0.1667, 0.2451], ["N", 0.3333, 0.5, 0.2451], ["N", 0.5, 0.8333, 0.2451], ["N", 0.5, 0.3333, 0.2451], ["N", 0.6667, 0.6667, 0.2451], ["N", 0.8333, 1.0, 0.2451], ["N", 0.6667, 0.1667, 0.2451], ["N", 0.8333, 0.5, 0.2451], ["N", 0.0, 0.8333, 0.2451], ["N", 1.0, 0.3333, 0.2451], ["H", 0.3333, 1.0, 0.2678], ["H", 0.1667, 0.1667, 0.2678], ["H", 0.3333, 0.5, 0.2678], ["H", 0.5, 0.8333, 0.2678], ["H", 0.6667, 0.6667, 0.2678], ["H", 0.6667, 0.1667, 0.2678], ["H", 0.8333, 0.5, 0.2678], ["H", 0.0, 0.8333, 0.2678], ["H", 1.0, 0.3333, 0.2678], ["O", 0.4638, 0.18, 0.8606], ["O", 0.9347, 0.7546, 0.8989], ["Ta", 0.2719, 0.0701, 0.8763], ["Y", 0.3972, 0.0617, 0.69], ["O", 0.9707, 0.5224, 0.9078], ["Ta", 0.1328, 0.4891, 0.9297], ["O", 0.5093, 0.4715, 0.9563], ["O", 0.2328, 0.9783, 0.8322], ["O", 0.6522, 0.955, 0.7793], ["O", 0.5276, 0.6289, 0.8845], ["O", 0.1658, 0.1401, 0.8564], ["Y", 0.2452, 0.5479, 0.7603], ["O", 0.0159, 0.3121, 0.9142], ["O", 0.8481, 0.1848, 0.6647], ["O", 0.9771, 0.9521, 0.6647], ["O", 0.7181, 0.1224, 0.9052], ["O", 0.4456, 0.2824, 0.7115], ["O", 0.5766, 0.081, 0.7219], ["O", 0.3032, 0.9084, 0.8796], ["Y", 0.1593, 0.2867, 0.8241], ["O", 0.2341, 0.1509, 0.7938], ["O", 0.8564, 0.7109, 0.9597], ["O", 0.8082, 0.1379, 0.9597], ["O", 0.3514, 0.4297, 0.8483], ["O", 0.5501, 0.3511, 0.7703], ["Ta", 0.8703, 0.8128, 0.6924], ["O", 0.4478, 0.0951, 0.9181], ["Ta", 0.5969, 0.5217, 0.7928], ["Ta", 0.5637, 0.8569, 0.8156], ["Y", 0.8106, 0.3193, 0.9288], ["O", 0.1742, 0.3668, 0.9601], ["O", 0.9499, 0.9778, 0.7774], ["O", 0.8396, 0.4159, 0.7896], ["Ta", 0.4654, 0.9225, 0.75], ["Y", 0.6968, 0.2592, 0.7554], ["O", 0.8356, 0.4027, 0.8547], ["O", 0.3588, 0.2624, 0.902], ["O", 0.1708, 0.1871, 0.7177], ["Y", 0.2397, 0.7816, 0.823], ["Y", 0.4843, 0.6299, 0.9328], ["O", 0.1101, 0.5719, 0.795], ["O", 0.3242, 0.1909, 0.96], ["O", 0.6379, 0.2904, 0.9619], ["Y", 0.7294, 0.8136, 0.7575], ["O", 0.3315, 0.6782, 0.6665], ["Ta", 0.905, 0.5845, 0.8754], ["Ta", 0.293, 0.3104, 0.6874], ["O", 0.4763, 0.4783, 0.6662], ["O", 0.6739, 0.8318, 0.6665], ["Y", 0.5442, 0.0251, 0.874], ["Y", 0.6492, 0.467, 0.6956], ["Ta", 0.3199, 0.5613, 0.8692], ["Y", 0.1589, 0.2161, 0.927], ["Y", 0.3326, 0.8561, 0.9284], ["O", 0.0183, 0.5367, 0.663], ["Y", 0.49, 0.6633, 0.6918], ["Y", 0.9924, 0.1496, 0.7459], ["Ta", 0.4904, 0.2674, 0.9347], ["O", 0.3119, 0.8746, 0.7252], ["Y", 0.5338, 0.4236, 0.8709], ["O", 0.3086, 0.6545, 0.9564], ["Ta", 0.0681, 0.9523, 0.806], ["O", 0.8116, 0.9188, 0.9142], ["O", 0.5248, 0.8612, 0.9093], ["O", 0.9817, 0.7638, 0.7151], ["O", 0.3215, 0.1826, 0.6621], ["O", 0.7677, 0.6368, 0.7732], ["O", 0.9977, 0.4743, 0.9602], ["O", 0.9369, 0.882, 0.8353], ["O", 0.3791, 0.7769, 0.7816], ["O", 0.0133, 0.0136, 0.959], ["O", 0.6875, 0.6757, 0.7146], ["Ta", 0.9615, 0.4315, 0.8221], ["O", 0.6478, 0.3843, 0.9083], ["O", 0.5427, 0.8194, 0.7286], ["O", 0.6417, 0.8105, 0.9603], ["O", 0.806, 0.6556, 0.6648], ["O", 0.0946, 0.5584, 0.7297], ["O", 0.2425, 0.6443, 0.9002], ["O", 0.0843, 0.8099, 0.788], ["O", 0.3951, 0.7166, 0.8413], ["O", 0.1569, 0.3303, 0.7719], ["O", 0.8517, 0.2145, 0.7296], ["O", 0.3393, 0.4654, 0.7174], ["O", 0.5185, 0.9693, 0.9592], ["O", 0.9489, 0.2619, 0.8167], ["Y", 0.4352, 0.1608, 0.8118], ["Y", 0.704, 0.0203, 0.6931], ["O", 0.5292, 0.0135, 0.6641], ["O", 0.7905, 0.4397, 0.726], ["O", 0.143, 0.0077, 0.91], ["O", 0.697, 0.3431, 0.6661], ["O", 0.1415, 0.8348, 0.9558], ["Y", 0.7717, 0.8075, 0.8704], ["Ta", 0.992, 0.8537, 0.9366], ["Ta", 0.6914, 0.9773, 0.9338], ["O", 0.7477, 0.5983, 0.8618], ["O", 0.4373, 0.5113, 0.7754], ["O", 0.8479, 0.95, 0.719], ["O", 0.6772, 0.93, 0.8488], ["O", 0.2839, 0.4544, 0.9091], ["O", 0.1699, 0.3315, 0.6632], ["Y", 0.9576, 0.6129, 0.7578], ["O", 0.4816, 0.9758, 0.8258], ["O", 0.5612, 0.3987, 0.8243], ["O", 0.6184, 0.7152, 0.8068], ["Y", 0.1672, 0.7062, 0.6906], ["Y", 0.8933, 0.3677, 0.6919], ["Y", 0.3398, 0.3017, 0.7534], ["O", 0.4851, 0.0778, 0.773], ["O", 0.0376, 0.6534, 0.8459], ["O", 0.217, 0.8853, 0.6642], ["O", 0.1429, 0.4696, 0.848]]}, "definitions": "The barrier for holes is the channel's valence edge less the insulator's, and that for electrons is the insulator's conduction edge less the channel's. By our own rule, the glass's valence edge passes over one filled level for every 20 anions, which in oxides usually puts it 0.2 to 0.7 eV under the highest, and with nitrogen can put it further. Its conduction edge passes over up to as many empty levels that are spread over fewer than ten atoms.", "run_times": ["r²SCAN and HSE06 on the channel's crystal (4 atoms): 11 s on 16 vCPUs (Intel Xeon).", "melt, quench and vibrations of the glass with PET-MAD, 6 runs (99 atoms): 1,949 to 2,070 s each on 4 vCPUs (AMD EPYC).", "r²SCAN relaxation of the glass in the DFT code, 6 runs (99 atoms): 254 to 506 s each on 16 vCPUs (AMD EPYC).", "levels of the glass in the DFT code, once with HSE06 and twice with dielectric-dependent PBE0, 6 runs (99 atoms): 186 to 446 s each on 16 vCPUs (AMD EPYC, Intel Xeon).", "melt and quench of the insulator on the channel with PET-MAD, 10 runs (281 atoms): 1,383 to 4,446 s each on 16 vCPUs (AMD EPYC).", "r²SCAN relaxation of the stack in the DFT code, 10 runs (371 atoms): 373 to 1,500 s each on 16 vCPUs (AMD EPYC, Intel Xeon)."]}